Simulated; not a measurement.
{"formula": "Ca2Ta2O7", "space_group": "Fd-3m", "property": "core-level binding energy in X-ray photoemission", "of": {"line": "Ta 4f7/2"}, "method": {"name": "HSE06 without the valence electrons' spin–orbit coupling, with a core electron taken out of one atom in a supercell of 88 atoms, and the valence electrons relaxed (ΔSCF)", "program": "dft", "known_error": "In our tests without moments, this calculation in HSE06 put 15 measured lines of elements past Ti too low by 0.4 to 2.8 eV, so only differences between one element's crystals should be set against measurements."}, "notes": ["The hole leaves the supercell charged. The DFT code adds 0.44 eV for its periodic images, with the electrons' permittivity of 4.5 that it gives in r²SCAN.", "Counted from the valence band's top, an energy tells as much of that top as of the atom's charge, and a spectrum that is counted from the Fermi level would lie higher.", "By the DFT code's own estimate, its PAW data for the atom with the hole could move these energies by up to 0.25 eV.", "The energies are the calculation's own, with no measured line to set their scale. In the supercell, the DFT code's search for a lower state of the electrons was off. Satellites, vibrations and surfaces are left out.", "The remaining notes are on the crystal's structure and ground state.", "A real form can lie above another if it is made at high pressure or temperature. DFT can also misrank two forms, as r²SCAN puts rutile above anatase, and hcp Co above bcc.", "The gap in r²SCAN is typically 20 to 30% too narrow, by our tests."], "structure": {"origin_choice": 2, "cell": {"a": 10.432}, "sites": [["Ca", "16c", 0, 0, 0], ["Ta", "16d", 0.5, 0.5, 0.5], ["O", "8a", 0.125, 0.125, 0.125], ["O", "48f", 0.4326, 0.125, 0.125]], "relaxed_in": "r²SCAN", "starting_structure": "a measured one from the Crystallography Open Database"}, "values": {"binding_energy_from_the_valence_band_top_eV": 24.12, "counted_from": "the valence band's top"}, "ground_state": {"method": "r²SCAN", "program": "dft", "energy_above_hull_meV_per_atom": 15, "magnetic_order": "none"}, "notes_on_the_results": {"notes": ["The same calculation in plain r²SCAN gives 25.16 eV. Part of that difference is the core's own, and alike in all of the element's crystals.", "The remaining notes are on the crystal's structure and ground state.", "The crystal lies 15 meV per atom above another structure of this formula, one built by analogy with a form of Ca₂Nb₂O₇, in space group P2_1."]}, "run_times": {"this_property": ["HSE06 single point (22 atoms, 16 k-points): 14 s on 16 vCPUs (AMD EPYC).", "r²SCAN DFPT permittivity and Born charges with their ground state (22 atoms, 4×4×4 k-mesh, 4×4×4 k-mesh for the density and further k-points of its own for the field's response): 18 s on 16 vCPUs (AMD EPYC).", "pydefect, image-charge correction: 2 s on 4 vCPUs (AMD EPYC).", "HSE06 ΔSCF core-level binding energy from a ground state and a spin-polarised core-hole run (88 atoms, 4 k-points): 16 min on 16 vCPUs (AMD EPYC).", "r²SCAN single point (22 atoms, 16 k-points): 6 s on 4 vCPUs (Intel Xeon).", "r²SCAN ΔSCF core-level binding energy from a ground state and a spin-polarised core-hole run (88 atoms, 4 k-points): 44 s on 16 vCPUs (AMD EPYC).", "Together these used 4.7 vCPU-hours."]}}